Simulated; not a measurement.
{"formula": "Mg8RhAg2", "space_group": "Immm", "property": "optical response and colour of a metal", "method": {"name": "r²SCAN", "program": "dft", "known_error": "In our tests on 21 metals, its reflectance near 633 nm missed the measured one by 4 percentage points in the median, but by 19 to 28 in copper, TiN and AuAl₂, and in an earlier test by 38 in VN."}, "notes": ["The spectrum is that of independent particles, without local fields or spin–orbit coupling. The free electrons' damping isn't calculated, but taken as 0.1 eV. The transitions between bands are smeared by 0.1 eV, and their lifetimes, which would smooth peaks and dips, are left out.", "A reflectance is a flat surface's at normal incidence, and the colour is that of its mirror reflection in daylight. They and ε are means over polarisations. The film is free-standing and has that mean ε, and the sunlight is AM1.5G. The sphere is far smaller than the wavelength, and a value for a range is a mean over photon energy. The dip is the lowest clear local minimum from 390 to 750 nm, and its place is only rough.", "The lowest plasmon is taken as the first energy at which ε₁ rises through zero with an ε₂ under 2, or under 5 if that zero is sharp. The strongest peak of energy loss can lie far higher. Over 8 eV ε₁ often grazes zero, so the plasmon can be many eV wide, and another zero could have counted. Its energy hasn't been tested against measurement."], "structure": {"cell": {"a": 4.542, "b": 7.569, "c": 12.281}, "sites": [["Mg", "4g", 0, 0.3053, 0], ["Mg", "4i", 0, 0, 0.1366], ["Mg", "8l", 0, 0.2235, 0.3495], ["Rh", "2b", 0, 0.5, 0.5], ["Ag", "4j", 0.5, 0, 0.3014]], "relaxed_in": "r²SCAN", "starting_structure": "a calculated one from the Alexandria database"}, "values": {"unscreened_plasma_energy_of_free_electrons_eV": 5.38, "least_unscreened_plasma_energy_over_polarisations_eV": 4.19, "polarisation_of_plasmon_and_onset": "along a", "lowest_plasmon_eV": 11.15, "interband_onset_eV": null, "reflectance_percent": {"450 nm": 68, "550 nm": 60, "633 nm": 57, "650 nm": 57}, "permittivity_at_633_nm": {"ε1": -4.8, "ε2": 17}, "dip_in_reflectance": {"wavelength_nm": 640, "reflectance_percent": 57}, "interband_ε2": {"0.5 eV": 79, "0.75 eV": 61, "1 eV": 40, "1.25 eV": 26, "1.5 eV": 16, "2 eV": 17, "3 eV": 9.7, "5 eV": 2.5}, "plasmonic_quality_−ε1/ε2_at_633_nm": 0.29, "colour_CIELAB": {"L*": 82, "a*": -1, "b*": -7, "C*": 7}, "sunlight_absorbed_by_an_opaque_piece_percent": 28, "daylight_through_a_10_nm_film_percent": 22, "width_of_hyperbolic_range_eV": 0.0, "absorption_of_a_small_sphere_in_water_um2_per_um3": {"400 to 700 nm": 15, "700 to 1350 nm": 4.2}, "mean_interband_ε2_from_800_to_2500_nm": 42}, "ground_state": {"method": "r²SCAN", "program": "dft", "energy_above_hull_meV_per_atom": 36, "magnetic_order": "none"}, "notes_on_the_results": {"notes": ["The free electrons' plasma energy is 5.38 eV (6.3 along a, 5.4 along b and 4.2 along c). The plasmon is given for light polarised along a, where the crystal conducts best. With the transitions between bands, the lowest plasmon lies at 11.15 eV, where that polarisation's ε₁ rises through zero and ε₂, with the free electrons' part, is 0.70.", "Up to 8 eV, the mean ε₂ of the transitions between bands has a local peak of 20 at 2.3 eV. For light polarised along a, the ε₂ of the transitions between bands is already over 1 at 0.3 eV, the lowest energy that is looked at, so no onset is given. A clear window, in which it stays under 1 just above the plasmon, is looked for only where the plasmon lies under 5 eV.", "At 633 nm, depending on the polarisation, it reflects 53% along a, 58% along b and 59% along c, a contrast of 6 points.", "The absorption of a small sphere of it in water has no strong, clear peak between 0.5 and 5 eV, but rises to 215 μm² per μm³ by 5 eV. The sphere's plasmon needs ε₁ near −3.5 and a small ε₂."]}, "run_times": {"this_property": ["r²SCAN single point with independent-particle optics (11 atoms, 300 k-points, 150-point k-mesh for the optics, 137 bands, k·p interpolation between the k-points): 1.7 min on 4 vCPUs (AMD EPYC)."]}}